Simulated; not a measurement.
{"series": "Loss of H from TiHₙ as a radical, in the gas", "what_changes": "the number of ligands, n", "about": "These values are gathered from the members' own records, and the series may have further members that aren't given here. A pair of members is compared in the methods that have both. The methods disagree on it if two put it in opposite orders, each by more than any stated margin, and it's otherwise too close to tell if one is within that margin. Signs are counted likewise. A percentage is null where the mean size is within the margin. Agreement between methods doesn't show that they're right.", "quantities": [{"quantity": "the reaction's enthalpy at 298 K, in kJ/mol", "methods_and_checks": ["Single points, in Gaussian bases, on PBE0-D3(BJ) structures, with shared vibrational and spin–orbit terms. CCSD(T) is in a triple-zeta basis, with MP2's correction to quadruple zeta. A member may never have been made. The check that follows covers only the members that are marked as within it. On 30 measured transition metals' bond enthalpies (nearly all to F, Cl or methyl, and none of them to Zr or Hf), ωB97M-V is off by a mean of 18 kJ/mol (4.8%), and passes the marks that were set beforehand."], "members": [{"member": "TiH4", "ωB97M-V": 224.4, "PBE0-D3(BJ)": 218.7, "r²SCAN-D4": 241.4, "ωB97M(2)": 223.3, "CCSD(T)": 235.5}, {"member": "TiH3", "ωB97M-V": 248.4, "PBE0-D3(BJ)": 237.2, "r²SCAN-D4": 248.2, "ωB97M(2)": 249.9, "CCSD(T)": 261.8}, {"member": "TiH2", "note": "CCSD(T) is unsure for TiH, whose T1 diagnostic is 0.052.", "ωB97M-V": 269.5, "PBE0-D3(BJ)": 250.0, "r²SCAN-D4": 254.7, "ωB97M(2)": 264.9, "CCSD(T)": 277.0}, {"member": "TiH", "note": "The methods disagree on the spin of Ti: the quintet is lower in r²SCAN-D4. Every value is for the triplet. CCSD(T) is unsure for TiH, whose T1 diagnostic is 0.052.", "ωB97M-V": 224.9, "PBE0-D3(BJ)": 252.5, "r²SCAN-D4": 283.9, "ωB97M(2)": 214.8, "CCSD(T)": 209.1}], "agreement": {"margin": 4.0, "all methods": {"on_each_member's_sign": {"agree": 4, "disagree": 0}, "on_each_pair's_order": {"agree": 3, "disagree": 3}}, "PBE0-D3(BJ) against ωB97M-V": {"on_each_member's_sign": {"agree": 4, "disagree": 0}, "on_each_pair's_order": {"agree": 3, "disagree": 1, "too_close_to_tell": 2}, "mean_difference": -2.2, "mean_absolute_difference_as_percent_of_the_mean_size": 6.6, "mean_absolute_difference_in_changes_between_members_as_percent_of_their_mean_size": 92.4}, "r²SCAN-D4 against ωB97M-V": {"on_each_member's_sign": {"agree": 4, "disagree": 0}, "on_each_pair's_order": {"agree": 3, "disagree": 2, "too_close_to_tell": 1}, "mean_difference": 15.2, "mean_absolute_difference_as_percent_of_the_mean_size": 9.4, "mean_absolute_difference_in_changes_between_members_as_percent_of_their_mean_size": 150.3}, "ωB97M(2) against ωB97M-V": {"on_each_member's_sign": {"agree": 4, "disagree": 0}, "on_each_pair's_order": {"agree": 5, "disagree": 0, "too_close_to_tell": 1}, "mean_difference": -3.58, "mean_absolute_difference_as_percent_of_the_mean_size": 1.8, "mean_absolute_difference_in_changes_between_members_as_percent_of_their_mean_size": 24.1}, "CCSD(T) against ωB97M-V": {"on_each_member's_sign": {"agree": 4, "disagree": 0}, "on_each_pair's_order": {"agree": 5, "disagree": 0, "too_close_to_tell": 1}, "mean_difference": 4.05, "mean_absolute_difference_as_percent_of_the_mean_size": 4.9, "mean_absolute_difference_in_changes_between_members_as_percent_of_their_mean_size": 57.4}}}, {"quantity": "the length of the bond that breaks, in Å", "methods_and_checks": ["Relaxed in PBE0-D3(BJ), in the DFT code. On 33 measured gas-phase bond lengths, PBE0-D3(BJ) is off by a mean of 0.009 Å (0.5%), and passes the marks that were set beforehand."], "members": [{"member": "TiH4", "PBE0-D3(BJ)": 1.694}, {"member": "TiH3", "PBE0-D3(BJ)": 1.731}, {"member": "TiH2", "PBE0-D3(BJ)": 1.757}, {"member": "TiH", "PBE0-D3(BJ)": 1.757}]}]}